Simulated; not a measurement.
{"formula": "TlAlSn2F8", "space_group": "P-1", "property": "electric field gradients and quadrupole couplings", "method": {"name": "r²SCAN", "program": "dft", "known_error": "In our tests on 74 crystals, 83 quadrupole couplings of various elements lay typically 10% from the measured ones, and within 25% four times in five, though small ones can be far off."}, "notes": ["The gradients are for atoms at rest. Vzz is the tensor's principal value of largest size. A coupling is the size of eQVzz/h, for the isotope's tabulated quadrupole moment Q (Stone, IAEA, INDC(NDS)-0833, 2021). A site's number counts its element's sites in the structure's order.", "Spin–orbit coupling is left out, which can move the gradients at and beside Tl and Sn. In our tests it moved some heavy elements' by next to nothing, and Bi's in Bi₂Se₃ by over half.", "We haven't compared a gradient at Tl with measurement, so the known error doesn't cover it.", "The remaining notes are on the crystal's structure and ground state.", "Without spin–orbit coupling, the gap in r²SCAN of a halide of Tl or Pb is typically about 10% too narrow.", "With spin–orbit coupling a gap in r²SCAN is usually too narrow, so it needn't be nearer the real one than the gap without."], "caution": "Some of these results are doubtful; see the notes after them.", "values": {"sites": {"Tl": {"Vzz_1e21_V_per_m2": 10.2, "asymmetry": 0.28}, "Al": {"Vzz_1e21_V_per_m2": -0.85, "asymmetry": 0.72, "Vzz_axis": "at 16° to its shortest bond (to F)", "isotope": "27Al", "quadrupole_coupling_size_MHz": 3.01, "highest_NQR_line_MHz": 0.834}, "Sn": {"Vzz_1e21_V_per_m2": -17.1, "asymmetry": 0.16}, "F1": {"Vzz_1e21_V_per_m2": -4.96, "asymmetry": 0.94}, "F2": {"Vzz_1e21_V_per_m2": -7.15, "asymmetry": 0.83}, "F3": {"Vzz_1e21_V_per_m2": 9.77, "asymmetry": 0.3}, "F4": {"Vzz_1e21_V_per_m2": -5.82, "asymmetry": 0.95}}}, "structure": {"cell": {"a": 4.925, "b": 6.454, "c": 7.395, "alpha": 67.69, "beta": 63.18, "gamma": 83.08}, "sites": [["Tl", "1a", 0, 0, 0], ["Al", "1b", 0, 0, 0.5], ["Sn", "2i", 0.4896, 0.4348, 0.2602], ["F", "2i", -0.0288, 0.7688, 0.4294], ["F", "2i", 0.3453, 0.1283, 0.2499], ["F", "2i", 0.2234, 0.8427, 0.6396], ["F", "2i", 0.2151, 0.5616, 0.0652]], "relaxed_in": "r²SCAN", "starting_structure": "a calculated one from the Alexandria database"}, "ground_state": {"method": "r²SCAN", "program": "dft", "energy_above_hull_meV_per_atom": 20, "magnetic_order": "none"}, "notes_on_the_results": {"notes": ["By Löwdin's projections, Al's p orbital along the axis of Vzz holds 0.39 electrons, and the two across it 0.38 each on average. These counts move charge from anions to cations, so they compare only between sites with like neighbours, and to about 0.03 electron. In our tests an imbalance of under 0.2 electron followed the gradient poorly.", "Where the asymmetry is near 1, Vzz's sign and axis say little.", "The remaining notes are on the crystal's structure and ground state.", "The crystal's relaxation moved far from the starting structure."]}, "run_times": {"this_property": ["r²SCAN single point with electric field gradients (12 atoms, 200 k-points): 11 s on 16 vCPUs (Intel Xeon).", "r²SCAN single point (12 atoms, 200 k-points): 16 s on 16 vCPUs (Intel Xeon).", "Together these used 7.2 vCPU-minutes."]}}